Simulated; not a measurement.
{"material": "A free film of rock salt (Fm-3m) GaN with (100) faces, 5 layers of cations thick, at its crystal's own lattice, bare", "series": ["A free film of rock salt (Fm-3m) GaN with (100) faces, at its crystal's own lattice, bare. What changes is the thickness.", "A free film of a compound in the phase rock salt (Fm-3m) with (100) faces, 5 layers of cations thick, at its crystal's own lattice, bare. What changes is the compound."], "method": "Plane-wave PAW DFT in VASP 6.6.1, with static nuclei and a 600 eV cutoff, on a neutral periodic film of Ga5N5 with 14 Å of vacuum and a dipole correction. It was cut from the crystal's r²SCAN+rVV10 structure (indexed on a cell of 4.218, 4.218 and 4.218 Å at 90.0°, 90.0° and 90.0°), with a face of 2.982 × 2.982 Å at 90.0°. Energies are on a 4×5 k-mesh that is shifted off Γ. Levels are on a 6×6 one with Γ, which can miss a band's edge, and so are HSE06's energies, as differences from r²SCAN+rVV10's. One-shot HSE06 is HSE06's energy and levels on r²SCAN+rVV10's orbitals, without self-consistency. There is no vibrational energy, substrate or electrode. The learned potential PET-MAD, with an electrostatic term of ours, relaxed 114 arrangements of a face on 1 cut between the layers of cations, with the inside held, and then 10 whole films. With its steps, r²SCAN+rVV10 relaxed 1 structure. No larger cell was searched, and no other phase unless the film fell into it. Every atom was free, with no symmetry. The other functionals' values are single points on that structure and on its crystal's. By our own marks, a film keeps its phase if at most a twentieth of its middle layers' bonds break, as few are new, and as vectors they lie within 0.35 Å of the crystal's on average. A bond that moves by over 1.2 Å counts as broken.", "known_errors": ["r²SCAN+rVV10's bare surface energies, as means over Wulff shapes, against 17 measured on oxides, nearly all by calorimetry on powders: 28% off on average (our mark is 25%), and 7 are too large in size; the changes between them are 79% off (mark 50%), and 37 of 49 go the right way. This missed our marks. The measurements disagree too: monoclinic ZrO2 has 3.45 J/m² by its heat of solution (Radha et al., 2009), and 1.93 by that of adsorbing water (Drazin and Castro, 2015).", "r²SCAN+rVV10's shifts of the outer atoms, against 18 from diffraction on TiO2, Al2O3, MgO and ZnO: 64% off on average (our mark is 40%), and 12 are too large in size; 16 of 18 have the right sign. This missed our marks.", "The crystals' ionisation energies in HSE06, one-shot or self-consistent, against 9 from photoemission on oxides and GaN: 7% off on average (our mark is 10%), and 3 are too large in size; the changes between them are 71% off (mark 50%), and 24 of 27 go the right way. This missed our marks.", "A search with twice the effort, from another seed, found a lower form, by over 0.02 J/m², in 0 of 40 bare films that keep their phase. The largest gain was 0.00 J/m², or 0% of their mean surface energy.", "The records give the forms so found, but a film with no such start may have missed as much.", "In PBEsol, Quantum ESPRESSO's energies for each area differ from VASP's by 1.1% on average, in 82 of our bare films.", "On average over the 22 of our bare GaN films that had both, one-shot HSE06 differs from self-consistent HSE06 by 0.2% in the energy for each area, +0.15 eV (+2.4%) in the ionisation energy and -0.00 eV (-0.1%) in the gap."], "thickness_at_the_crystal's_density_nm": 1.05, "r²SCAN+rVV10_phase": "Of the 18 bonds that its middle has as cut, it has broken 0, and it has made 0 new. As vectors they lie 0.01 Å from the crystal's. The coordination there is 6.0. So it keeps its phase.", "energies": {"about": "The film's energy over that of its crystal, for the area of its two faces, so it's their mean.", "surface_energy_J_per_m2": {"r²SCAN+rVV10": 1.399, "r²SCAN": 1.092, "PBEsol": 1.047, "LDA": 1.254, "one-shot HSE06": 1.025, "HSE06": 1.023, "spread_as_percent_of_the_main_value": 27}, "the_compound's_usual_phase": "wurtzite (P6₃mc)", "the_film's_energy_over_that_phase's_crystal_meV_per_cation": {"r²SCAN+rVV10": 1178.4, "r²SCAN": 1171.9, "PBEsol": 1105.6, "LDA": 1151.0, "one-shot HSE06": 1199.2, "HSE06": 1194.9}, "its_own_crystal's_part_of_that_meV_per_cation": {"r²SCAN+rVV10": 867.8, "r²SCAN": 929.5, "PBEsol": 873.2, "LDA": 872.5, "one-shot HSE06": 971.7, "HSE06": 967.8}}, "r²SCAN+rVV10_stress": {"about": "The film's stress beyond its crystal's, as the mean of its two faces. It's positive where a face would shrink, and x is along the cell's first axis.", "surface_stress_N_per_m": {"xx": 4.2, "yy": 4.24, "xy": -0.01}}, "levels_eV": {"the_top's_vacuum_over_the_bottom's": {"r²SCAN+rVV10": 0.01, "r²SCAN": 0.01, "PBEsol": 0.01, "LDA": 0.01, "HSE06": 0.01}, "about_the_edges": "Against the vacuum beside each face. The film's own edges are its last filled and first empty levels, wherever in the film they lie. The crystal's edges are those of the bulk, placed by the mean potential at the middle layers' cations, so they leave out surface states and confinement.", "the_film's_own_edges": {"r²SCAN+rVV10": {"top": {"ionisation_energy": 4.81, "electron_affinity": 4.46}, "bottom": {"ionisation_energy": 4.8, "electron_affinity": 4.45}, "gap": 0.35}, "one-shot HSE06": {"top": {"ionisation_energy": 5.27, "electron_affinity": 4.22}, "bottom": {"ionisation_energy": 5.27, "electron_affinity": 4.22}, "gap": 1.05}, "HSE06": {"top": {"ionisation_energy": 5.11, "electron_affinity": 4.03}, "bottom": {"ionisation_energy": 5.1, "electron_affinity": 4.02}, "gap": 1.08}}, "the_crystal's_edges": {"r²SCAN+rVV10": {"top": {"ionisation_energy": 4.89, "electron_affinity": 3.77}, "bottom": {"ionisation_energy": 4.88, "electron_affinity": 3.77}, "gap": 1.11}, "one-shot HSE06": {"top": {"ionisation_energy": 5.35, "electron_affinity": 3.56}, "bottom": {"ionisation_energy": 5.34, "electron_affinity": 3.55}, "gap": 1.8}, "HSE06": {"top": {"ionisation_energy": 5.17, "electron_affinity": 3.3}, "bottom": {"ionisation_energy": 5.16, "electron_affinity": 3.29}, "gap": 1.88}}, "a_triplet's_energy_over_this_state_in_r²SCAN+rVV10": "about 2.8. "}, "r²SCAN+rVV10_structure": {"about": "Coordinations are Hoppe's effective ones, with their weighted bond lengths. An anion's charge is Bader's, with its hydrogens'. A face's anions are those down to 1.2 Å under its outer layer of cations.", "space_group_within_0.05_A": "P4/mmm", "its_cut_leaves_two_like_faces": true, "the_crystal": {"coordination": 6.0, "bond_A": 2.109, "bader_charge_e": 1.73, "anions": ["1 N on 6 cations at 2.11 Å, -1.73 e"]}, "layers_of_cations_from_the_top": {"coordination": [5.0, 6.0, 6.0, 6.0, 5.0], "bond_A": [2.1, 2.11, 2.107, 2.11, 2.1], "bader_charge_e": [1.67, 1.71, 1.74, 1.71, 1.67]}, "spacings_between_them_A": [2.054, 2.116, 2.116, 2.054], "their_changes_from_the_crystal's_percent": [-2.6, 0.4, 0.4, -2.6], "each_face's_anions_and_any_foreign_ones_inside": {"top": ["1 N on 5 cations at 2.11 Å, -1.65 e"], "bottom": ["1 N on 5 cations at 2.11 Å, -1.65 e"]}, "cell_A": [[2.982, 0.0, 0.0], [0.0, 2.982, 0.0], [0.0, 0.0, 22.4]], "fractional_positions": {"N": "0.9965 0.0092 0.6886; 0.4965 0.5092 0.5939; 0.9965 0.0093 0.5000; 0.4965 0.5093 0.4061; 0.9966 0.0093 0.3114", "Ga": "0.4962 0.5089 0.6862; 0.9962 0.0091 0.5945; 0.4964 0.5093 0.5000; 0.9962 0.0093 0.4055; 0.4964 0.5094 0.3138"}}, "run_times": ["a crystal's r²SCAN+rVV10 relaxation in VASP, with steps from PET-MAD, 2 runs (2 to 4 atoms): 236 to 391 s each on 8 vCPUs (AMD EPYC).", "a search of the faces with the learned potential PET-MAD, 2 runs (10 atoms): 35 to 69 s each on 16 vCPUs (Intel Xeon).", "a film's r²SCAN+rVV10 relaxation in VASP, with steps from PET-MAD (10 atoms): 372 s on 8 vCPUs (AMD EPYC).", "a film's single points in VASP, in r²SCAN+rVV10, r²SCAN, PBEsol and the LDA, with Bader's charges by critic2 (10 atoms): 391 s on 8 vCPUs (AMD EPYC).", "a film's r²SCAN+rVV10 single point in VASP, as a triplet (10 atoms): 421 s on 8 vCPUs (AMD EPYC).", "a film's one-shot HSE06 single point in VASP, after one in r²SCAN+rVV10 (10 atoms): 783 s on 8 vCPUs (AMD EPYC).", "a film's HSE06 single point in VASP, after one in r²SCAN+rVV10 (10 atoms): 1,687 s on 16 vCPUs (Intel Xeon).", "a crystal's single points in VASP, in r²SCAN+rVV10, r²SCAN, PBEsol and the LDA, with Bader's charges by critic2, 3 runs (2 to 4 atoms): 108 to 286 s each on 8 vCPUs (AMD EPYC).", "a crystal's one-shot HSE06 single point in VASP, after one in r²SCAN+rVV10, 3 runs (2 to 4 atoms): 308 to 348 s each on 8 vCPUs (AMD EPYC).", "a crystal's HSE06 single point in VASP, after one in r²SCAN+rVV10 (2 atoms): 1,406 s on 16 vCPUs (AMD EPYC).", "a crystal's HSE06 single point in VASP, after one in r²SCAN+rVV10, 2 runs (2 to 4 atoms): 1,223 to 1,666 s each on 32 vCPUs (AMD EPYC, Intel Xeon)."]}